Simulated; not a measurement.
{"formula": "Ba3BPS7", "space_group": "Pnma", "property": "vacancy", "of": {"defect": "Ba vacancy", "charge": 0}, "method": {"name": "r²SCAN+rVV10 supercell, relaxed in a fixed cell", "program": "dft", "known_error": "In 25 pure metals the vacancy's energy was 0.3 eV from the measured one on average and up to 1.1 eV off, and five vacancies other than O's in compounds with a gap were 0.2 to 1.1 eV too low; no alloy or metallic compound was checked, and of magnetic compounds only two oxides, whose O vacancies were 0.3 and 0.9 eV too high."}, "notes": ["Only the neutral defect was calculated, though in a crystal with a gap a charged one may cost less.", "An element's sites are numbered in the order in which the structure lists them.", "The remaining notes are on the crystal's structure and ground state.", "The gap in r²SCAN+rVV10 is typically 20 to 30% too narrow, by our tests."], "structure": {"cell": {"a": 8.809, "b": 6.583, "c": 21.145}, "sites": [["Ba", "4c", 0.0054, 0.25, 0.1016], ["Ba", "4c", 0.4125, 0.25, 0.7753], ["Ba", "4c", 0.4891, 0.25, 0.076], ["B", "4c", 0.2599, 0.25, 0.2259], ["P", "4c", 0.2401, 0.25, 0.9433], ["S", "4c", 0.0939, 0.25, 0.8685], ["S", "4c", 0.2067, 0.25, 0.3094], ["S", "4c", 0.4655, 0.25, 0.9189], ["S", "8d", 0.213, 0.5023, 0.998], ["S", "8d", 0.2215, 0.5152, 0.6814]], "relaxed_in": "r²SCAN+rVV10", "starting_structure": "a measured one from the Crystallography Open Database"}, "values": {"formation_energy_with_its_atom_put_in_its_element_eV": null, "element_as": null, "change_of_net_moment_muB": null}, "ground_state": {"method": "r²SCAN+rVV10", "program": "dft", "energy_above_hull_meV_per_atom": 0, "magnetic_order": "none"}, "notes_on_the_results": {"notes": ["Its energy isn't settled. Of the 75 atoms over 5.2 Å away, it moves 2 by more than the 0.5 Å that is allowed. The largest such move is S's 0.79 Å, so the supercell may be too small for it, or the crystal unstable. In a supercell of 96 atoms that repeats every 11.0 Å, the calculation gave 7.38 eV for the vacancy on Ba1, against bcc Ba (space group Im-3m). A lone vacancy's energy in this crystal may be very different, so nothing here counts as a value. A learned potential (PET-OMat) gave DFT its first guess. 12 further starting structures for DFT had a new bond between two of the vacancy's anions. One of those gave the lowest form, though those anions moved apart again."]}, "run_times": {"this_property": ["The learned potential PET-OMat, relaxations of a supercell with a vacancy (95 atoms, 3 defect positions): 2.5 min on 16 vCPUs (AMD EPYC).", "r²SCAN+rVV10 relaxation in a fixed cell, 27 runs (4 k-points): from 27 s (95 atoms, 6 steps) to 4.7 min (95 atoms, 28 steps) on 16 vCPUs, summing to 58 min.", "r²SCAN+rVV10 single point, 50 runs: from 11 s (48 atoms, 8 k-points) to 4.3 min (95 atoms, 4 k-points, spin-polarised) on 16 vCPUs, summing to 72 min.", "Together these used 35 vCPU-hours.", "Its runs, timed or not, include those on the perfect crystal, but not any shared ones behind its element's energy."]}}